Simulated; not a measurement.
{"material": "amorphous Ga₀.₉Er₀.₁O₁.₀₉N₀.₂₇ on GaN", "family": "amorphous insulators on GaN and silicon carbide", "design": {"channel": "GaN", "host": "Ga", "guest": "Er", "share": 0.1, "nitrogen": 0.2}, "what": "one cell of amorphous Ga₀.₉Er₀.₁O₁.₀₉N₀.₂₇", "formula": "Er5Ga47N14O57", "method": "Quenched from the melt with the learned potential PET-MAD, which also gave the vibrations, and relaxed with its cell in r²SCAN (our DFT code). The gap with vibrations is from one snapshot, so its difference from the gap at rest is noisy. A gap is at Γ. It passes over one filled level for every 20 anions, and up to as many empty ones that are spread over fewer than ten atoms. The optical permittivity is from r²SCAN in VASP.", "check_against_measurements": {"summary": "Barriers for holes were compared with 18 photoemission values from three groups, mostly of simple oxides on GaN. A change of insulator within one group's values was 0.63 eV off, against 1.03 eV for predicting no change, but among the metal oxides alone it was hardly better than predicting no change. Barriers for electrons failed the same check (1.6 eV off, no better than no change), and oxynitrides, the interface's own dipole and the other properties are unchecked.", "properties": {"barrier for holes": {"bar": "missed, with an error in a change of 0.63 eV, where 0.5 was allowed and predicting no change gives 1.03", "least_change_taken_as_resolved": "0.65 eV"}}, "failed": {"barrier for electrons": "an error in a change of 1.63 eV, against a bar of 0.50 and 1.60 for predicting no change"}}, "known_limit": "Against 12 measured cases on GaN and SiC, ten of this method's conduction edges were within about 0.8 eV, as often high as low. MgO's was about 3 eV too low, and that of an oxide of Al and Ti 1.5 eV too high. So a change in the barrier for electrons between insulators was no better than predicting none. Where our DFT code holds a lanthanide's 4f shell in the core, it uses pslibrary's PAW files with an added f projector. That projector was set by agreement with VASP, so a repeat in VASP isn't wholly independent.", "caveats": ["The learned potential treated Er as Y. DFT has Er with its 4f shell in the core, so the edges leave out any 4f levels.", "By our own rule, a cell is partly crystallised if its cations' strongest Bragg peak is over half a perfect crystal's. Glassy ones have 0.15 to 0.4 of it, and some lie between.", "The hybrid's gaps of these glasses can miss those of real films by about 2 eV either way. Silica's is 9.9 eV against a measured 8.9 (Afanas'ev and Stesmans, 2000), and MgO's barriers on GaN are 2.3 eV for holes and 0.1 for electrons, against a measured 1.2 and 2.8 (Supardan and colleagues, 2019)."], "quench_ps": 15.0, "partly_crystallised": false, "density_g_cm3": 5.638, "optical_permittivity_zz": 3.929, "gap_ev": {"r2scan": 2.458, "hse06": 3.427, "dielectric_dependent_pbe0": 4.195, "dielectric_dependent_pbe0_with_vibrations": 4.138}, "cations": {"Er": {"anions_around": 7.0, "median_bond_angstrom": 2.35}, "Ga": {"anions_around": 4.298, "median_bond_angstrom": 1.901}}, "largest_force_left_ev_angstrom": 0.051, "structure_from_learned_potential": {"lattice_angstrom": [[11.604, 0.0, 0.0], [0.0, 11.604, 0.0], [0.0, 0.0, 11.604]], "sites_fractional": [["Er", 0.1628, 0.1257, 0.5661], ["Ga", 0.2693, 0.3579, 0.3861], ["O", 0.2761, 0.8612, 0.7923], ["Ga", 0.5349, 0.4463, 0.7826], ["N", 0.9026, 0.8944, 0.6], ["O", 0.8764, 0.0868, 0.1839], ["O", 0.832, 0.647, 0.6139], ["Ga", 0.3623, 0.0447, 0.3087], ["Ga", 0.5468, 0.9038, 0.116], ["O", 0.5184, 0.8616, 0.8173], ["Ga", 0.9808, 0.0513, 0.0763], ["O", 0.3633, 0.1104, 0.1688], ["Er", 0.6721, 0.7308, 0.2682], ["N", 0.1651, 0.4574, 0.8493], ["N", 0.5473, 0.3244, 0.6622], ["N", 0.4865, 0.1074, 0.3949], ["Ga", 0.5288, 0.5163, 0.4079], ["Ga", 0.1174, 0.4017, 0.6998], ["N", 0.5295, 0.1302, 0.8639], ["Ga", 0.4892, 0.7594, 0.5296], ["O", 0.6062, 0.9104, 0.2638], ["O", 0.9703, 0.4454, 0.6429], ["O", 0.7641, 0.2481, 0.768], ["O", 0.1746, 0.8875, 0.5613], ["Ga", 0.0397, 0.799, 0.6009], ["Ga", 0.8148, 0.8467, 0.0084], ["O", 0.602, 0.0707, 0.6281], ["O", 0.3792, 0.483, 0.7483], ["Ga", 0.4062, 0.6436, 0.0684], ["O", 0.7267, 0.238, 0.021], ["O", 0.6408, 0.7563, 0.5799], ["Ga", 0.7938, 0.7857, 0.5384], ["Ga", 0.9717, 0.7401, 0.3413], ["Ga", 0.618, 0.1868, 0.7302], ["O", 0.0831, 0.849, 0.3005], ["Ga", 0.4714, 0.0609, 0.5498], ["O", 0.3354, 0.8883, 0.2951], ["O", 0.1673, 0.4834, 0.3717], ["Ga", 0.0815, 0.1452, 0.8326], ["Ga", 0.2087, 0.8673, 0.3967], ["O", 0.5013, 0.6918, 0.3863], ["O", 0.7632, 0.0632, 0.4324], ["O", 0.2759, 0.7158, 0.42], ["Ga", 0.2693, 0.0478, 0.0608], ["O", 0.3175, 0.2716, 0.7542], ["Ga", 0.3768, 0.8491, 0.9258], ["O", 0.9933, 0.6402, 0.2188], ["Ga", 0.3107, 0.3804, 0.8744], ["O", 0.2338, 0.8946, 0.0265], ["O", 0.7764, 0.7256, 0.1075], ["N", 0.8308, 0.8169, 0.3796], ["O", 0.8855, 0.4952, 0.4023], ["Ga", 0.3223, 0.8855, 0.6456], ["Ga", 0.0954, 0.1166, 0.3009], ["O", 0.6177, 0.3443, 0.3829], ["Er", 0.0128, 0.4414, 0.2664], ["O", 0.1928, 0.5233, 0.6178], ["O", 0.5035, 0.7505, 0.1542], ["O", 0.9616, 0.895, 0.0531], ["Ga", 0.6823, 0.6079, 0.6475], ["Er", 0.2397, 0.6336, 0.7754], ["Ga", 0.9395, 0.556, 0.5376], ["O", 0.646, 0.5501, 0.3031], ["Ga", 0.3624, 0.1282, 0.8089], ["O", 0.0368, 0.9859, 0.7863], ["Ga", 0.5225, 0.2433, 0.2902], ["Ga", 0.633, 0.0397, 0.3475], ["O", 0.9202, 0.3656, 0.8612], ["O", 0.9608, 0.1436, 0.943], ["Ga", 0.6542, 0.3486, 0.542], ["O", 0.2787, 0.687, 0.164], ["N", 0.3885, 0.4697, 0.4757], ["O", 0.6459, 0.5094, 0.5298], ["O", 0.1173, 0.7619, 0.9131], ["N", 0.1236, 0.1028, 0.1367], ["O", 0.8323, 0.4685, 0.1718], ["N", 0.972, 0.5951, 0.9772], ["O", 0.0499, 0.3741, 0.0875], ["O", 0.4436, 0.9618, 0.0148], ["O", 0.2197, 0.0505, 0.3904], ["Ga", 0.3767, 0.7344, 0.2832], ["Ga", 0.5053, 0.7008, 0.8007], ["O", 0.4443, 0.5233, 0.1543], ["Ga", 0.3999, 0.3797, 0.1316], ["Ga", 0.0315, 0.4479, 0.9441], ["Ga", 0.858, 0.1979, 0.4267], ["O", 0.6738, 0.9226, 0.0153], ["O", 0.398, 0.7224, 0.6583], ["Ga", 0.7576, 0.4395, 0.3128], ["Ga", 0.1589, 0.2646, 0.1201], ["O", 0.3384, 0.0575, 0.6552], ["O", 0.4834, 0.3724, 0.9168], ["O", 0.7573, 0.0187, 0.8159], ["O", 0.8061, 0.2898, 0.5481], ["O", 0.2847, 0.3247, 0.0361], ["O", 0.028, 0.683, 0.4836], ["O", 0.1397, 0.278, 0.2883], ["O", 0.3781, 0.3182, 0.2803], ["O", 0.5298, 0.2915, 0.1285], ["Ga", 0.2526, 0.5694, 0.4775], ["Ga", 0.8724, 0.5993, 0.0993], ["O", 0.2661, 0.2767, 0.5259], ["N", 0.3868, 0.6853, 0.9162], ["Ga", 0.5613, 0.2427, 0.9838], ["N", 0.6157, 0.5856, 0.7877], ["Ga", 0.6129, 0.9795, 0.8714], ["O", 0.4264, 0.9045, 0.5243], ["Ga", 0.979, 0.7001, 0.8574], ["Ga", 0.3808, 0.37, 0.6166], ["Ga", 0.7749, 0.2013, 0.1715], ["Er", 0.1132, 0.7587, 0.106], ["N", 0.0556, 0.2375, 0.6976], ["N", 0.2267, 0.0869, 0.8974], ["O", 0.858, 0.8061, 0.8554], ["O", 0.0559, 0.6954, 0.7162], ["O", 0.6426, 0.1469, 0.2331], ["Ga", 0.8374, 0.2413, 0.9108], ["N", 0.9942, 0.103, 0.4314], ["Ga", 0.8986, 0.3079, 0.6923], ["O", 0.8384, 0.2914, 0.2963], ["Ga", 0.8942, 0.967, 0.4401], ["Ga", 0.878, 0.94, 0.7589], ["Ga", 0.152, 0.9176, 0.8799]]}, "structure_after_r2scan": {"lattice_angstrom": [[11.281, -0.123, -0.248], [-0.123, 11.827, 0.148], [-0.248, 0.148, 11.535]], "sites_fractional": [["Er", 0.1678, 0.1354, 0.5649], ["Ga", 0.2704, 0.3613, 0.3764], ["O", 0.2728, 0.8598, 0.791], ["Ga", 0.5425, 0.4443, 0.782], ["N", 0.8984, 0.8886, 0.6009], ["O", 0.9132, 0.1038, 0.1951], ["O", 0.8351, 0.6476, 0.6032], ["Ga", 0.3622, 0.0435, 0.3172], ["Ga", 0.5156, 0.9341, 0.1282], ["O", 0.5335, 0.8515, 0.8202], ["Ga", 0.9979, 0.0465, 0.078], ["O", 0.4087, 0.0626, 0.1661], ["Er", 0.6658, 0.7463, 0.2475], ["N", 0.1682, 0.4579, 0.8472], ["N", 0.5527, 0.3264, 0.6603], ["N", 0.4916, 0.112, 0.4027], ["Ga", 0.5292, 0.5331, 0.4005], ["Ga", 0.1168, 0.4007, 0.6977], ["N", 0.5342, 0.1344, 0.8696], ["Ga", 0.4791, 0.7585, 0.5285], ["O", 0.5921, 0.9127, 0.2766], ["O", 0.9644, 0.4446, 0.643], ["O", 0.7755, 0.2201, 0.7713], ["O", 0.1694, 0.8829, 0.5584], ["Ga", 0.0346, 0.7913, 0.6007], ["Ga", 0.7999, 0.8614, 0.9915], ["O", 0.6046, 0.0631, 0.651], ["O", 0.3835, 0.4798, 0.7409], ["Ga", 0.3959, 0.6474, 0.0727], ["O", 0.7374, 0.2347, 0.0275], ["O", 0.6361, 0.7538, 0.5851], ["Ga", 0.7857, 0.784, 0.5292], ["Ga", 0.9609, 0.7422, 0.3354], ["Ga", 0.6166, 0.1909, 0.7333], ["O", 0.076, 0.8488, 0.2942], ["Ga", 0.4768, 0.0577, 0.5564], ["O", 0.3285, 0.8906, 0.3038], ["O", 0.1659, 0.4854, 0.3579], ["Ga", 0.0845, 0.1407, 0.8294], ["Ga", 0.2011, 0.8646, 0.3984], ["O", 0.5003, 0.6982, 0.3845], ["O", 0.7646, 0.0647, 0.4448], ["O", 0.2759, 0.7165, 0.4241], ["Ga", 0.2769, 0.0439, 0.0587], ["O", 0.3202, 0.2704, 0.7533], ["Ga", 0.3912, 0.8349, 0.9074], ["O", 0.9771, 0.6431, 0.2164], ["Ga", 0.3141, 0.3769, 0.8713], ["O", 0.2048, 0.9038, 0.0451], ["O", 0.7649, 0.7294, 0.0892], ["N", 0.8245, 0.8247, 0.374], ["O", 0.8868, 0.4921, 0.3979], ["Ga", 0.3177, 0.8883, 0.6454], ["Ga", 0.0867, 0.1238, 0.3004], ["O", 0.6207, 0.3535, 0.375], ["Er", 0.0049, 0.4402, 0.2589], ["O", 0.1901, 0.5205, 0.6096], ["O", 0.4853, 0.7673, 0.1529], ["O", 0.9513, 0.9, 0.0535], ["Ga", 0.6866, 0.6079, 0.6481], ["Er", 0.2429, 0.6269, 0.7679], ["Ga", 0.9404, 0.5549, 0.5331], ["O", 0.6512, 0.5691, 0.3005], ["Ga", 0.3647, 0.1285, 0.8107], ["O", 0.0341, 0.9848, 0.7907], ["Ga", 0.5298, 0.2413, 0.2914], ["Ga", 0.6329, 0.0378, 0.3539], ["O", 0.9164, 0.3663, 0.8572], ["O", 0.9748, 0.1468, 0.9481], ["Ga", 0.6547, 0.3564, 0.5369], ["O", 0.2669, 0.685, 0.164], ["N", 0.3894, 0.471, 0.4645], ["O", 0.6441, 0.5127, 0.5295], ["O", 0.1189, 0.7596, 0.916], ["N", 0.1454, 0.1087, 0.1418], ["O", 0.8201, 0.468, 0.1618], ["N", 0.9689, 0.591, 0.9777], ["O", 0.0487, 0.375, 0.0849], ["O", 0.4261, 0.9579, 0.9885], ["O", 0.221, 0.0572, 0.3929], ["Ga", 0.3687, 0.7428, 0.2815], ["Ga", 0.516, 0.6922, 0.8017], ["O", 0.4399, 0.5255, 0.1583], ["Ga", 0.4064, 0.3822, 0.131], ["Ga", 0.0317, 0.4518, 0.9415], ["Ga", 0.8611, 0.2006, 0.4342], ["O", 0.6561, 0.9342, 0.0387], ["O", 0.3959, 0.7196, 0.6619], ["Ga", 0.7517, 0.4472, 0.3048], ["Ga", 0.1588, 0.2677, 0.1198], ["O", 0.339, 0.0578, 0.6553], ["O", 0.4925, 0.3712, 0.917], ["O", 0.77, 0.9852, 0.8591], ["O", 0.8027, 0.2877, 0.5501], ["O", 0.2893, 0.3212, 0.0327], ["O", 0.026, 0.6845, 0.479], ["O", 0.1304, 0.2828, 0.2879], ["O", 0.3726, 0.3029, 0.2721], ["O", 0.5382, 0.2952, 0.1322], ["Ga", 0.2501, 0.5675, 0.4694], ["Ga", 0.8579, 0.6021, 0.0892], ["O", 0.2672, 0.2821, 0.5205], ["N", 0.3914, 0.6757, 0.9135], ["Ga", 0.5694, 0.2446, 0.9892], ["N", 0.6273, 0.5808, 0.7902], ["Ga", 0.6057, 0.9837, 0.8857], ["O", 0.4273, 0.9053, 0.5306], ["Ga", 0.9796, 0.6939, 0.8556], ["Ga", 0.383, 0.373, 0.611], ["Ga", 0.7904, 0.1998, 0.1804], ["Er", 0.0994, 0.7595, 0.1052], ["N", 0.0573, 0.2377, 0.6954], ["N", 0.2311, 0.0833, 0.8953], ["O", 0.8559, 0.7925, 0.8486], ["O", 0.0597, 0.6873, 0.716], ["O", 0.6533, 0.1458, 0.2395], ["Ga", 0.8474, 0.2387, 0.9173], ["N", 0.9979, 0.1059, 0.4402], ["Ga", 0.8984, 0.3032, 0.6936], ["O", 0.8463, 0.2956, 0.3003], ["Ga", 0.8958, 0.9699, 0.447], ["Ga", 0.8768, 0.9278, 0.76], ["Ga", 0.1536, 0.9146, 0.8861]]}, "run_times": ["r²SCAN and HSE06 on the channel's crystal in our DFT code (4 atoms): 11 s on 16 vCPUs (Intel Xeon).", "melt, quench and vibrations of the glass with PET-MAD, 6 runs (123 atoms): 2,639 to 4,099 s each on 4 vCPUs (AMD EPYC).", "r²SCAN relaxation of the glass in our DFT code, 6 runs (123 atoms): 236 to 923 s each on 16 vCPUs (Intel Xeon).", "levels of the glass in our DFT code, once with HSE06 and twice with dielectric-dependent PBE0, 6 runs (123 atoms): 401 to 797 s each on 16 vCPUs (AMD EPYC, Intel Xeon).", "melt and quench of the insulator on the channel with PET-MAD, 10 runs (311 atoms): 807 to 2,038 s each on 16 vCPUs (AMD EPYC, Intel Xeon).", "r²SCAN relaxation of the stack in our DFT code, 10 runs (401 atoms): 485 to 1,051 s each on 16 vCPUs (AMD EPYC, Intel Xeon)."]}